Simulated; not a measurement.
{"fragment": "IrO(acac)", "formula": "IrC5H7O3", "abbreviations": {"acac": "acetylacetonate, C5H7O2"}, "face": "Ir(111)", "about": "Part of a network of reactions for the thermal atomic layer deposition of Ir on itself. The slab was cut from the crystal at rev-vdW-DF2's lattice (a = 3.859 Å), and is 11.1 Å thick, with its lowest 67% of atoms held. In rev-vdW-DF2's tests of this slab with Cl, CO and an adatom, a finer k-mesh than the energies' moved an energy of adsorption by up to 0.02 eV (1.0%), a wider cell (where the site was the same) by 0.05 eV (2.3%), and more held layers by 0.06 eV (2.9%), where the percentages are of those energies' mean size.", "method": "Plane-wave PAW DFT. rev-vdW-DF2 made the structures and vibrations, from starts that learned potentials proposed, and r²SCAN+rVV10, optB88-vdW and RPBE are single points on those structures. optB88-vdW is close kin to rev-vdW-DF2, so their agreement shows little, and RPBE has no dispersion, so it binds large fragments too weakly. A star marks what is adsorbed. Each fragment is alone in its cell on a clean face, where a film that grows is crowded and rough. Energies are electronic, with no zero-point energy unless they say so. The slab is Ir96, with its lowest 64 atoms held, in a cell of 1.03 nm² by 32.5 Å, with a dipole correction. Its k-mesh is 2×2 shifted for structures and 3×3 shifted for energies, which are extrapolated from a Gaussian smearing of 0.2 eV. Each energy had a search for lower electronic states. rev-vdW-DF2's also tested for a magnet, and the other methods have spin only where it found one. Free molecules and solids were relaxed in rev-vdW-DF2 too, in cells and meshes of their own, and each method has one cutoff for them and the slab. Atoms count as bonded within 1.22 times the sum of their covalent radii plus 0.1 Å, and hollows of different stacking aren't told apart. Wavenumbers are with the slab held still, so by the reduced mass the stretch of a bond to one of its atoms is too low, by up to about half where that atom is much the lighter.", "search": "The learned potential PET-MAD relaxed 64 starts, which were made by docking it at random sites. It then tried 32 changes to the lowest. Another learned potential relaxed 96 more starts. DFT relaxed 5 of the proposed structures.", "known_errors": ["Against 9 binding energies of H, O and small molecules on Ru, Rh and Ir, derived from measurements, the mean absolute error was 0.33 eV (29% of the mean size) in rev-vdW-DF2, 0.49 (43%) in r²SCAN+rVV10, 0.33 (29%) in optB88-vdW and 0.29 (25%) in RPBE. In rev-vdW-DF2, all of them were too strong. RPBE's error is mostly that of NH₃ and two alkanes, which it binds too weakly or not at all. In rev-vdW-DF2, 7 differences between them of over 0.2 eV (0.61 on average) were 25% off, and 100% had the right sign. So rev-vdW-DF2 missed our pass mark (0.2 eV and 25%, with differences under 50% off and 85% right in sign). Trends between faces are barely tested. No measured case had a halogen, a precursor or a large ligand, or was on Mo or a compound.", "In all 26 whole reactions that were checked against tabulated enthalpies (of metal halides, carbonyls and RuO₄), all four methods put the way from the gaseous precursor to the film too far uphill, by a mean 1.6 to 1.9 eV a molecule (47% to 57% of the mean size). Their spread doesn't show this error, and how it's shared among the steps is unknown.", "A random 75 early fragments were searched again, about three times as hard and from another seed. In rev-vdW-DF2 that found a state over 0.1 eV lower (3% of a mean formation energy) in 6 of them, by at most 0.8 eV. The larger ones among them had had about 50 to 65 starts on PET-MAD, where later ones have 112."], "first_starts_that_became_something_else_on_PET-MAD": {"IrO(CH3C(O)CC(CH3)O)* + H*": 3, "IrO* + acac*": 1}, "formation_energy_eV": {"reaction": "Ir(solid) + 5 CH4(g) + 3 H2O(g) → IrO(acac)* + 9.5 H2(g)", "rev-vdW-DF2": 6.03, "r²SCAN+rVV10": 6.5, "optB88-vdW": 5.68, "RPBE": 8.1, "range": "2.42 eV, 37% of their mean size (0.82 eV without RPBE)", "signs": "agree"}, "in_rev-vdW-DF2": {"bonded": "Ir to 3 Ir; O to 1 Ir (×2)", "bonds_to_the_slab_Å": {"Ir1–Ir(s)": [2.51, 2.52, 3.0], "O7–Ir(s)": [2.3], "O16–Ir(s)": [1.94]}, "own_bonds_Å": {"C2–C6": 1.49, "Ir1–O7": 2.1, "C6–O7": 1.3, "C6–C8": 1.4, "C8–C10": 1.4, "C10–C11": 1.5, "Ir1–O15": 2.03, "C10–O15": 1.29, "Ir1–O16": 1.89}, "bader_charge_e": -0.38, "bader_charges_e": {"Ir1": 0.83, "C2": 0.01, "C6": 0.69, "O7": -1.08, "C8": -0.03, "C10": 0.73, "C11": 0.03, "O15": -1.06, "O16": -0.74}, "work_function_eV": {"clean": 5.75, "with_it": 4.15}, "d_band_centre_of_the_bonded_atoms_when_clean_eV": -2.13, "largest_move_of_a_slab_atom_Å": 0.13, "wavenumbers_cm-1": "11i 49 50 81 84 86 124 129 162 176 204 213 250 257 267 430 437 511 522 586 592 634 671 781 922 944 994 1006 1014 1014 1188 1260 1321 1346 1349 1391 1406 1418 1426 1492 1526 2872 2908 2956 3015 3046 3056 3117", "poses_and_their_eV_above_it_on_the_structures_mesh": [["Ir to 3 Ir; O to 1 Ir (×2)", 0.0], ["Ir to 2 Ir; C to 1 Ir; O to 1 Ir", 0.04], ["Ir to 2 Ir; C to 1 Ir; O to 1 Ir", 0.06], ["Ir to 3 Ir; C to 1 Ir; O to 2 Ir", 0.06]], "structure_Å": "Ir1 0.00 0.00 2.12; C2 -3.72 2.12 3.23; H3 -3.55 3.05 2.66; H4 -4.43 1.53 2.64; H5 -4.16 2.36 4.21; C6 -2.44 1.37 3.38; O7 -1.81 1.05 2.28; C8 -1.96 1.05 4.65; H9 -2.58 1.38 5.49; C10 -0.79 0.36 4.98; C11 -0.44 0.10 6.42; H12 -0.36 -0.99 6.58; H13 -1.19 0.51 7.10; H14 0.54 0.53 6.64; O15 0.08 -0.11 4.15; O16 1.63 -0.94 2.01; Ir(s) -0.95 -1.10 0.07; Ir(s) 1.92 -1.10 0.10; Ir(s) 0.49 1.38 0.07; Ir(s) -2.28 1.32 0.04"}, "run_times": ["a search for a fragment's poses with the learned potential PET-MAD (112 atoms): 442 s on 16 vCPUs (AMD EPYC).", "relaxations with a learned potential, and not DFT (112 atoms): 19 s on one shared H100.", "rev-vdW-DF2 relaxation of a slab, 6 runs (96 to 112 atoms): 58 to 570 s each on 16 vCPUs (AMD EPYC).", "rev-vdW-DF2 single point on a slab, with a search for lower electronic states, 4 runs (96 to 112 atoms): 35 to 545 s each on 16 vCPUs (AMD EPYC).", "r²SCAN+rVV10 single point on a slab, with a search for lower electronic states, 2 runs (96 to 112 atoms): 256 to 340 s each on 16 vCPUs (AMD EPYC).", "optB88-vdW single point on a slab, with a search for lower electronic states, 2 runs (96 to 112 atoms): 82 to 85 s each on 16 vCPUs (AMD EPYC).", "RPBE single point on a slab, with a search for lower electronic states, 2 runs (96 to 112 atoms): 69 s each on 16 vCPUs (AMD EPYC).", "rev-vdW-DF2 force constants of an adsorbate by finite differences in the DFT code, 3 runs (112 atoms): 846 to 1,029 s each on 16 vCPUs (AMD EPYC)."]}